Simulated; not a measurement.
{"formula": "PtBi2", "space_group": "Pbca", "property": "surface energy and work function", "of": {"face": "(0 0 1)", "termination": "Bi, with Pt at 0.75 Å beneath it as cut"}, "method": {"name": "r²SCAN+rVV10 on a slab", "program": "dft", "known_error": "In our r²SCAN tests, work functions were 0.2 eV too low on average and up to 0.7 (37 faces of 16 crystals), and five elements' mean surface energies within 21% of measurement; compounds' are untested."}, "notes": ["The surface stress is rough: in our test on one face of a metal, it went from 0.8 to 1.9 N/m with the mesh and the thickness.", "The cut breaks 8.6 Pt–Bi (2.78 Å) bonds per nm², for the two new faces together.", "The slab is bare and stoichiometric. A learned potential (PET-OMat) chose its cut and starting positions, from which r²SCAN+rVV10 relaxed it. A reconstruction may have been missed, and no other thickness was tried.", "The values leave out spin–orbit coupling."], "structure": {"cell": {"a": 6.764, "b": 6.84, "c": 13.428}, "sites": [["Pt", "8c", 0.0028, 0.1651, 0.1295], ["Bi", "8c", 0.1271, 0.5372, 0.1851], ["Bi", "8c", 0.1397, 0.1946, 0.9351]], "relaxed_in": "r²SCAN+rVV10", "starting_structure": "a calculated one from the Materials Project", "slab": {"atoms": 24, "thickness_A": 13.4, "surface_cell": {"a": 6.76, "b": 6.84, "gamma": 90.0}}}, "values": {"surface_energy_J_per_m2": 0.87, "work_function_eV": 4.5, "tensile_surface_stress_averaged_over_directions_N_per_m": -0.6, "outer_atoms_move_out_from_slab_middle_A": {"Bi": -0.1}}, "ground_state": {"method": "r²SCAN+rVV10", "program": "dft", "energy_above_hull_meV_per_atom": 0, "magnetic_order": "none"}, "notes_on_the_results": {"notes": ["Another cut of this face gives 0.82 J/m²."]}, "run_times": {"this_property": ["The learned potential PET-OMat, first guess at the structure, which DFT may not use (24 atoms): 8 s on 4 vCPUs (Intel Xeon).", "The learned potential PET-OMat, screening and relaxations of candidate slabs, 3 runs (at most 112 atoms): from 71 s (1 face) to 6.1 min (14 faces) on 16 vCPUs, summing to 9.0 min.", "r²SCAN+rVV10 relaxation in a fixed cell, 4 runs (cell with vacuum): from 71 s (24 atoms, 36 k-points, 7 steps) to 2.6 min (48 atoms, 18 k-points, 7 steps) on 16 vCPUs (Intel Xeon), summing to 7.0 min.", "r²SCAN+rVV10 single point, 7 runs: from 37 s (24 atoms, 64 k-points, cell with vacuum) to 2.2 min (48 atoms, 40 k-points, cell with vacuum) on 16 vCPUs (Intel Xeon), summing to 9.4 min.", "Together these used 6.8 vCPU-hours.", "These runs were for 4 cuts of its faces together."]}}